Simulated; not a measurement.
{"subject": "Diffusion of Ar along the Σ5 (310)[001] symmetric tilt boundary of Ir (fcc)", "series": ["Solutes and the host's own atoms diffusing along the Σ5 (310)[001] symmetric tilt boundary of Ir (fcc), in which the moving element changes", "Diffusion of Ar along grain boundaries of Ir (fcc), in which the boundary changes", "Diffusion of Ar along the Σ5 (310)[001] symmetric tilt boundary of metals, in which the host changes"], "method": "Plane-wave PAW r²SCAN, at a cutoff of 570 eV, with no spin–orbit coupling, zero-point energy, tunnelling or entropy. The periodic cell has 176 sites and one defect, 9.8 Å from its images. Its size is fixed, as are the atoms at its second boundary, 13.8 Å away. The perfect crystal's cell has 108 sites, and meshes that are about as dense. A learned potential proposed the defect's forms and the hops between them, some of several atoms at once, within about 4.5 Å of the boundary. An optimiser of ours then relaxed on r²SCAN's forces the forms that might be lowest, and the forms and saddles of the lowest routes, aiming at 0.03 eV/Å, on 4 k-points and with a Gaussian smearing of 0.25 eV. Those runs had no spin. It passed by those of the host's hops that the potential, corrected by the case's DFT results, put about 0.3 eV or more under their route's top. Hops in which atoms pass from site to site in a ring round the cell were left out. Each relaxed hop was traced from end to end, in steps that move no atom by more than about 1 Å, so a short one may have no points but its ends and its top. No frequencies were calculated. Each energy is a single point on 23 k-points, with a search for lower electronic states, extrapolated from a smearing of 0.15 eV. There the program solves a few k-points and interpolates to the rest, and the search's trials take a coarser mesh. The other methods are such single points on r²SCAN's deciding structures, on 23 k-points, scaled to their own volume of Ir: PBEsol (330 eV, lengths × 0.9959) and RPBE (330 eV, lengths × 1.011). Lengths, charges and moments are r²SCAN's. A route is a chain of hops that carries Ar on without end, at least partly along the named direction, and its migration barrier is its highest point over that defect's lowest form. A guest and its vacancy or extra atom travel together, within about half the cell's width, so routes on which they part are left out. Each activation energy counts from the lowest state in its own cell, so where the boundary binds the mover it can have a higher one than the crystal and still carry more. An activation energy adds the cost of forming that defect from the lowest state of Ar in the same cell, with the host's atoms taken from or given to the perfect crystal.", "known_errors": "In random cases without a gap, a second search, twice as hard and on another potential, changed the easiest direction's value by 0.03 eV on average (2% of the mean value), and by over 0.1 eV in 4 of 32, and the other direction's by 0.02 eV on average (1% of the mean value), and by over 0.1 eV in 3 of 32. In tests, mostly of metals' grain boundaries, a new search in a cell of about twice the area changed the easiest direction's value by 0.15 eV on average (8% of the mean value), and by over 0.1 eV in 7 of 12, and the other direction's by 0.13 eV on average (6% of the mean value), and by over 0.1 eV in 3 of 11. One ordered boundary or interface at 0 K isn't a real one, which is more disordered and has many routes.", "lab_check": "This sort missed its lab check, of activation energies in metals. Differences between guests in one metal were off by 0.41 eV, or 148% of their measured size. Differences between metals' self-diffusion were off by 0.50 eV, or 54% of their measured size. Most guests' measurements are of the triple product, which includes segregation, and were compared with the route's top over the guest in the perfect crystal. The median of three of our higher-energy boundaries stood for a polycrystal. Each was taken in its easiest direction, though a real polycrystal needs the harder ones too.", "clean_boundary": {"method": "r²SCAN", "crystal": "fcc", "sigma": 5, "disorientation_deg": 36.87, "energy_J_m2": 1.66, "excess_volume_A": 0.41, "work_of_separation_J_m2": 5.01, "roomiest_hole_radius_A": 2.13, "roomiest_hole_radius_in_the_bulk_A": 1.92, "repeat_in_coincidence_cells": 1, "found_by": "A search of 1,660 trials on interatomic potentials, ranked by the learned PET-MAD, varied the grains' slide, the boundary's number of atoms and its repeat, at the crystal's composition. r²SCAN relaxed the lowest candidates, and this is the lowest of those that ended soundly, or the simplest that ties with it."}, "doubts": ["Some of these results are doubtful; see the notes after them."], "in_the_perfect_crystal": [{"defect": "Ar on a site", "searched": {"PET-MAD": {"starts": 5, "forms": 1}, "r²SCAN": {"forms": 1}}, "forms": [{"form": "A", "Ar": {"neighbours_A": {"Ir": [2.8, 2.8, 2.8, 2.8, 2.8, 2.8, 2.8, 2.8, 2.8, 2.8, 2.8, 2.8]}, "next_atom_beyond_those_A": 3.81, "Voronoi_volume_A3": 15.5, "from_the_nearest_Ir_site_A": 0.0, "Bader_charge_e": -0.08}, "over_the_lowest_form_eV": {"r²SCAN": 0.0}}], "lowest_form_over_the_lowest_state_of_Ar_here_eV": {"r²SCAN": 0.14, "PBEsol": 0.0, "RPBE": 0.05}}, {"defect": "Ar in place of Ir, with one Ir vacancy", "searched": {"PET-MAD": {"starts": 20, "forms": 5, "paths": 8}, "r²SCAN": {"forms": 2, "paths": 1}}, "forms": [{"form": "A", "Ar": {"neighbours_A": {"Ir": [2.49, 2.49, 2.49, 2.49]}, "next_atom_beyond_those_A": 3.08, "Voronoi_volume_A3": 18.5, "from_the_nearest_Ir_site_A": 1.36, "Bader_charge_e": -0.04}, "emptiest_Ir_site_before_it_was_emptied": {"neighbours_A": {"Ir": [2.72, 2.72, 2.72, 2.72, 2.72, 2.72, 2.72, 2.72, 2.72, 2.72, 2.72, 2.72]}, "next_atom_beyond_those_A": 3.84, "Voronoi_volume_A3": 14.2}, "nearest_atom_to_that_site_now_A": 1.36, "Ar_to_that_A": 1.36, "over_the_lowest_form_eV": {"r²SCAN": 0.0}}, {"form": "B", "Ar": {"neighbours_A": {"Ir": [2.77, 2.77, 2.78, 2.78, 2.78, 2.8, 2.8, 2.82, 2.82, 2.83, 2.85, 2.85]}, "next_atom_beyond_those_A": 3.75, "Voronoi_volume_A3": 15.6, "from_the_nearest_Ir_site_A": 0.08, "Bader_charge_e": -0.07}, "emptiest_Ir_site_before_it_was_emptied": {"neighbours_A": {"Ir": [2.72, 2.72, 2.72, 2.72, 2.72, 2.72, 2.72, 2.72, 2.72, 2.72, 2.72, 2.72]}, "next_atom_beyond_those_A": 3.84, "Voronoi_volume_A3": 14.2}, "nearest_atom_to_that_site_now_A": 2.59, "Ar_to_that_A": 4.63, "over_the_lowest_form_eV": {"r²SCAN": 1.69}}], "lowest_form_over_the_lowest_state_of_Ar_here_eV": {"r²SCAN": 0.0, "PBEsol": 0.19, "RPBE": 0.0}, "main_hops": [{"hop": 1, "between_forms": ["A", "B"], "atoms_that_move_A": [["Ir", 2.56], ["Ar", 1.29]], "Ar_at_the_top": {"neighbours_A": {"Ir": [2.5, 2.51, 2.67, 2.72, 2.86, 2.89, 2.95, 3.01, 3.02]}, "next_atom_beyond_those_A": 3.14, "Voronoi_volume_A3": 16.6, "Bader_charge_e": -0.06}, "top_over_its_two_ends_eV": {"r²SCAN": [3.17, 1.48]}, "top_over_the_lowest_form_eV": {"r²SCAN": 3.17}}], "lowest_route_in_any_direction": {"hops_in_a_repeat": 4, "repeat_A": 2.72, "highest_hop": 1, "migration_barrier_eV": {"r²SCAN": 3.17, "PBEsol": 3.27, "RPBE": 2.95}}}, {"defect": "Ar as an interstitial, or on a site beside an interstitial Ir atom", "not_calculated": "The learned potential put this defect's forms, and any routes that it found, over 1 eV above another's."}], "at_the_boundary": [{"defect": "Ar on a site", "searched": {"PET-MAD": {"starts": 23, "forms": 7}, "r²SCAN": {"forms": 1}}, "forms": [{"form": "A", "Ar": {"height_A": 0.58, "neighbours_A": {"Ir": [2.65, 2.65, 2.87, 2.87, 2.96, 2.96, 3.02, 3.12, 3.12, 3.12, 3.2, 3.29, 3.29]}, "next_atom_beyond_those_A": 3.46, "Voronoi_volume_A3": 18.5, "from_the_nearest_Ir_site_A": 0.51, "Bader_charge_e": -0.05}, "over_the_lowest_form_eV": {"r²SCAN": 0.0}}], "lowest_form_over_the_lowest_state_of_Ar_here_eV": {"r²SCAN": 0.0, "PBEsol": 0.0, "RPBE": 0.0}}, {"defect": "Ar in place of Ir, with one Ir vacancy", "searched": {"PET-MAD": {"starts": 169, "forms": 143, "paths": 520}, "r²SCAN": {"forms": 15, "paths": 10, "further_tops_looked_at": 14}}, "forms": [{"form": "A", "Ar": {"height_A": 0.58, "neighbours_A": {"Ir": [2.72, 2.79, 2.84, 3.1, 3.15, 3.2, 3.36, 3.43, 3.44]}, "next_atom_beyond_those_A": 3.46, "Voronoi_volume_A3": 22.4, "from_the_nearest_Ir_site_A": 1.2, "Bader_charge_e": -0.05}, "emptiest_Ir_site_before_it_was_emptied": {"height_A": 1.81, "neighbours_A": {"Ir": [2.5, 2.64, 2.65, 2.65, 2.67, 2.68, 2.71, 2.71, 2.74, 2.74]}, "next_atom_beyond_those_A": 3.69, "Voronoi_volume_A3": 14.9}, "nearest_atom_to_that_site_now_A": 1.31, "Ar_to_that_A": 1.31, "host_atoms_well_off_their_sites": 1, "over_the_lowest_form_eV": {"r²SCAN": 0.0}}, {"form": "B", "Ar": {"height_A": 0.73, "neighbours_A": {"Ir": [2.84, 2.85, 2.87, 3.04, 3.26, 3.26, 3.38, 3.38, 3.42, 3.43, 3.44, 3.48]}, "next_atom_beyond_those_A": 3.61, "Voronoi_volume_A3": 23.1, "from_the_nearest_Ir_site_A": 1.19, "Bader_charge_e": -0.05}, "emptiest_Ir_site_before_it_was_emptied": {"height_A": 0.59, "neighbours_A": {"Ir": [2.5, 2.63, 2.63, 2.64, 2.66, 2.77, 2.77, 2.78, 2.78]}, "next_atom_beyond_those_A": 3.26, "Voronoi_volume_A3": 15.4}, "nearest_atom_to_that_site_now_A": 1.33, "Ar_to_that_A": 1.33, "host_atoms_well_off_their_sites": 2, "over_the_lowest_form_eV": {"r²SCAN": 0.04}}, {"form": "C", "Ar": {"height_A": 0.43, "neighbours_A": {"Ir": [2.66, 2.66, 2.82, 3.05, 3.06, 3.24]}, "next_atom_beyond_those_A": 3.38, "Voronoi_volume_A3": 21.6, "from_the_nearest_Ir_site_A": 1.06, "Bader_charge_e": -0.04}, "emptiest_Ir_site_before_it_was_emptied": {"height_A": 1.81, "neighbours_A": {"Ir": [2.5, 2.64, 2.65, 2.65, 2.67, 2.68, 2.71, 2.71, 2.74, 2.74]}, "next_atom_beyond_those_A": 3.69, "Voronoi_volume_A3": 14.9}, "nearest_atom_to_that_site_now_A": 1.44, "Ar_to_that_A": 1.44, "over_the_lowest_form_eV": {"r²SCAN": 0.06}}, {"form": "D", "Ar": {"height_A": 0.61, "neighbours_A": {"Ir": [2.62, 2.75, 2.82, 2.88, 2.92, 3.07, 3.14, 3.17, 3.21, 3.32]}, "next_atom_beyond_those_A": 3.42, "Voronoi_volume_A3": 20.6, "from_the_nearest_Ir_site_A": 0.88, "Bader_charge_e": -0.05}, "emptiest_Ir_site_before_it_was_emptied": {"height_A": 0.59, "neighbours_A": {"Ir": [2.5, 2.63, 2.63, 2.64, 2.66, 2.77, 2.77, 2.78, 2.78]}, "next_atom_beyond_those_A": 3.26, "Voronoi_volume_A3": 15.4}, "nearest_atom_to_that_site_now_A": 2.0, "Ar_to_that_A": 2.0, "over_the_lowest_form_eV": {"r²SCAN": 1.1}}, {"form": "E", "Ar": {"height_A": 0.54, "neighbours_A": {"Ir": [2.58, 2.58]}, "next_atom_beyond_those_A": 2.92, "Voronoi_volume_A3": 18.9, "from_the_nearest_Ir_site_A": 0.57, "Bader_charge_e": -0.05}, "emptiest_Ir_site_before_it_was_emptied": {"height_A": 1.09, "neighbours_A": {"Ir": [2.72, 2.72, 2.72, 2.74, 2.74, 2.74, 2.77, 2.77, 2.78, 2.78]}, "next_atom_beyond_those_A": 3.46, "Voronoi_volume_A3": 16.6}, "nearest_atom_to_that_site_now_A": 2.71, "Ar_to_that_A": 3.33, "over_the_lowest_form_eV": {"r²SCAN": 1.35}}, {"form": "F", "Ar": {"height_A": 0.52, "neighbours_A": {"Ir": [2.68, 2.69, 2.79, 2.8, 2.99, 3.03, 3.05, 3.05, 3.13, 3.13, 3.22, 3.22, 3.29]}, "next_atom_beyond_those_A": 3.59, "Voronoi_volume_A3": 18.8, "from_the_nearest_Ir_site_A": 0.58, "Bader_charge_e": -0.05}, "emptiest_Ir_site_before_it_was_emptied": {"height_A": 1.09, "neighbours_A": {"Ir": [2.72, 2.72, 2.72, 2.74, 2.74, 2.74, 2.77, 2.77, 2.78, 2.78]}, "next_atom_beyond_those_A": 3.46, "Voronoi_volume_A3": 16.6}, "nearest_atom_to_that_site_now_A": 2.67, "Ar_to_that_A": 3.34, "over_the_lowest_form_eV": {"r²SCAN": 1.4}}, {"form": "G", "Ar": {"height_A": 0.59, "neighbours_A": {"Ir": [2.65, 2.67, 2.85, 2.85, 2.96, 2.97, 3.02, 3.08, 3.08, 3.1, 3.18, 3.28, 3.28]}, "next_atom_beyond_those_A": 3.44, "Voronoi_volume_A3": 18.3, "from_the_nearest_Ir_site_A": 0.49, "Bader_charge_e": -0.06}, "emptiest_Ir_site_before_it_was_emptied": {"height_A": 0.59, "neighbours_A": {"Ir": [2.5, 2.63, 2.63, 2.64, 2.66, 2.77, 2.77, 2.78, 2.78]}, "next_atom_beyond_those_A": 3.26, "Voronoi_volume_A3": 15.4}, "nearest_atom_to_that_site_now_A": 2.41, "Ar_to_that_A": 4.58, "over_the_lowest_form_eV": {"r²SCAN": 1.9}}, {"form": "H", "Ar": {"height_A": 0.36, "neighbours_A": {"Ir": [2.38, 2.82, 2.83, 2.83, 2.87, 2.87, 2.96, 2.96, 2.97, 3.19, 3.25]}, "next_atom_beyond_those_A": 3.68, "Voronoi_volume_A3": 17.6, "from_the_nearest_Ir_site_A": 0.23, "Bader_charge_e": -0.07}, "emptiest_Ir_site_before_it_was_emptied": {"height_A": 1.81, "neighbours_A": {"Ir": [2.5, 2.64, 2.65, 2.65, 2.67, 2.68, 2.71, 2.71, 2.74, 2.74]}, "next_atom_beyond_those_A": 3.69, "Voronoi_volume_A3": 14.9}, "nearest_atom_to_that_site_now_A": 2.27, "Ar_to_that_A": 4.02, "over_the_lowest_form_eV": {"r²SCAN": 2.72}}, {"form": "I", "Ar": {"height_A": 0.44, "neighbours_A": {"Ir": [2.5, 2.58, 2.63, 2.81, 3.04, 3.13, 3.16]}, "next_atom_beyond_those_A": 3.2, "Voronoi_volume_A3": 19.6, "from_the_nearest_Ir_site_A": 0.95, "Bader_charge_e": -0.05}, "emptiest_Ir_site_before_it_was_emptied": {"height_A": 1.09, "neighbours_A": {"Ir": [2.72, 2.72, 2.72, 2.74, 2.74, 2.74, 2.77, 2.77, 2.78, 2.78]}, "next_atom_beyond_those_A": 3.46, "Voronoi_volume_A3": 16.6}, "nearest_atom_to_that_site_now_A": 1.63, "Ar_to_that_A": 1.95, "host_atoms_well_off_their_sites": 1, "over_the_lowest_form_eV": {"r²SCAN": 2.85}}], "main_hops": [{"hop": 1, "between_forms": ["E", "F"], "atoms_that_move_A": [["Ar", 2.98]], "Ar_at_the_top": {"height_A": 0.23, "neighbours_A": {"Ir": [2.39, 2.39]}, "next_atom_beyond_those_A": 2.64, "Voronoi_volume_A3": 20.8, "Bader_charge_e": -0.03}, "top_over_its_two_ends_eV": {"r²SCAN": [0.75, 0.7]}, "top_over_the_lowest_form_eV": {"r²SCAN": 2.09}}, {"hop": 2, "between_forms": ["one that isn't listed", "one that isn't listed"], "atoms_that_move_A": [["Ir", 1.18]], "Ir_at_the_top": {"height_A": 0.47, "neighbours_A": {"Ir": [2.66, 2.68, 2.69, 2.73, 2.8, 2.84, 2.95, 2.95, 3.07, 3.07, 3.14, 3.24, 3.28]}, "next_atom_beyond_those_A": 3.48, "Voronoi_volume_A3": 17.3, "Bader_charge_e": 0.05}, "top_over_the_lowest_form_eV": {"r²SCAN": 2.51}}, {"hop": 3, "between_forms": ["one that isn't listed", "one that isn't listed"], "atoms_that_move_A": [["Ir", 1.65], ["Ir", 1.21]], "Ir_at_the_top": {"height_A": 1.15, "neighbours_A": {"Ir": [2.44, 2.54, 2.56, 2.63, 2.66, 2.72, 2.78, 2.84, 2.95]}, "next_atom_beyond_those_A": 3.53, "Voronoi_volume_A3": 15.9, "Bader_charge_e": 0.04}, "top_over_the_lowest_form_eV": {"r²SCAN": 2.51}}, {"hop": 4, "between_forms": ["E", "G"], "atoms_that_move_A": [["Ir", 2.76]], "Ir_at_the_top": {"height_A": 0.13, "neighbours_A": {"Ir": [2.44, 2.54, 2.57, 2.65, 2.84, 2.95]}, "next_atom_beyond_those_A": 3.16, "Voronoi_volume_A3": 19.6, "Bader_charge_e": 0.01}, "top_over_its_two_ends_eV": {"r²SCAN": [1.22, 0.67]}, "top_over_the_lowest_form_eV": {"r²SCAN": 2.57}}, {"hop": 5, "between_forms": ["one that isn't listed", "G"], "atoms_that_move_A": [["Ir", 2.79], ["Ir", 1.7]], "Ir_at_the_top": {"height_A": 0.12, "neighbours_A": {"Ir": [2.43, 2.56, 2.59, 2.66, 2.69, 2.78, 2.98]}, "next_atom_beyond_those_A": 3.35, "Voronoi_volume_A3": 18.5, "Bader_charge_e": 0.04}, "top_over_the_lowest_form_eV": {"r²SCAN": 2.58}}, {"hop": 6, "between_forms": ["D", "I"], "atoms_that_move_A": [["Ir", 1.65], ["Ar", 1.13]], "Ar_at_the_top": {"height_A": 0.46, "neighbours_A": {"Ir": [2.53, 2.55, 2.65, 2.8, 3.01, 3.1]}, "next_atom_beyond_those_A": 3.2, "Voronoi_volume_A3": 19.9, "Bader_charge_e": -0.05}, "top_over_its_two_ends_eV": {"r²SCAN": [1.79, 0.04]}, "top_over_the_lowest_form_eV": {"r²SCAN": 2.88}}, {"hop": 7, "between_forms": ["I", "H"], "atoms_that_move_A": [["Ir", 1.45], ["Ar", 0.96]], "Ar_at_the_top": {"height_A": 0.36, "neighbours_A": {"Ir": [2.4, 2.55, 2.65, 2.91, 3.0, 3.02]}, "next_atom_beyond_those_A": 3.18, "Voronoi_volume_A3": 18.5, "Bader_charge_e": -0.06}, "top_over_its_two_ends_eV": {"r²SCAN": [0.11, 0.23]}, "top_over_the_lowest_form_eV": {"r²SCAN": 2.96}}], "lowest_route_along_[001]": {"hops_in_a_repeat": 6, "repeat_A": {"[001]": 3.85, "[1-30]": 0.0}, "highest_hop": 7, "migration_barrier_eV": {"r²SCAN": 2.96, "PBEsol": 2.82, "RPBE": 2.85}}, "lowest_route_along_[1-30]": {"hops_in_a_repeat": 28, "repeat_A": {"[001]": 0.0, "[1-30]": 6.08}, "highest_hop": 5, "migration_barrier_eV": {"r²SCAN": 2.58, "PBEsol": 2.58, "RPBE": 2.5}}}, {"defect": "Ar as an interstitial, or on a site beside an interstitial Ir atom", "searched": {"PET-MAD": {"starts": 144, "forms": 92, "paths": 1693}, "r²SCAN": {"forms": 20, "paths": 20, "further_tops_looked_at": 28}}, "forms": [{"form": "A", "Ar": {"height_A": 0.57, "neighbours_A": {"Ir": [2.64, 2.71, 2.89, 2.95, 3.01, 3.05, 3.06, 3.08, 3.13, 3.19, 3.22, 3.26, 3.27]}, "next_atom_beyond_those_A": 3.42, "Voronoi_volume_A3": 19.1, "from_the_nearest_Ir_site_A": 0.52, "Bader_charge_e": -0.05}, "Ir_atom_farthest_off_a_site": {"height_A": 1.24, "neighbours_A": {"Ir": [2.49, 2.53, 2.54, 2.55, 2.65, 2.65, 2.67, 2.88, 2.89, 3.16]}, "next_atom_beyond_those_A": 3.51, "Voronoi_volume_A3": 15.1, "from_the_nearest_Ir_site_A": 1.52}, "Ar_to_that_A": 4.64, "host_atoms_well_off_their_sites": 4, "over_the_lowest_form_eV": {"r²SCAN": 0.0}}, {"form": "B", "Ar": {"height_A": 1.48, "neighbours_A": {"Ir": [2.46, 2.5, 2.56, 2.61]}, "next_atom_beyond_those_A": 2.9, "Voronoi_volume_A3": 17.8, "from_the_nearest_Ir_site_A": 1.32, "Bader_charge_e": -0.06}, "Ir_atom_farthest_off_a_site": {"height_A": 0.96, "neighbours_A": {"Ir": [2.5, 2.5, 2.51, 2.57, 2.59, 2.67, 2.73, 2.82, 2.94], "Ar": [2.9]}, "next_atom_beyond_those_A": 3.56, "Voronoi_volume_A3": 14.7, "from_the_nearest_Ir_site_A": 1.77}, "Ar_to_that_A": 2.9, "host_atoms_well_off_their_sites": 3, "over_the_lowest_form_eV": {"r²SCAN": 0.65}}, {"form": "C", "Ar": {"height_A": 1.56, "neighbours_A": {"Ir": [2.4, 2.53, 2.54, 2.76, 3.02, 3.06]}, "next_atom_beyond_those_A": 3.22, "Voronoi_volume_A3": 18.3, "from_the_nearest_Ir_site_A": 1.01, "Bader_charge_e": -0.06}, "Ir_atom_farthest_off_a_site": {"height_A": 1.28, "neighbours_A": {"Ir": [2.5, 2.53, 2.54, 2.55, 2.64, 2.69, 2.77, 2.95]}, "next_atom_beyond_those_A": 3.17, "Voronoi_volume_A3": 15.7, "from_the_nearest_Ir_site_A": 1.49}, "Ar_to_that_A": 3.22, "host_atoms_well_off_their_sites": 5, "over_the_lowest_form_eV": {"r²SCAN": 0.77}}, {"form": "D", "Ar": {"height_A": 0.84, "neighbours_A": {"Ir": [2.34, 2.7, 2.78, 2.91, 2.96, 3.1, 3.11, 3.15]}, "next_atom_beyond_those_A": 3.23, "Voronoi_volume_A3": 19.1, "from_the_nearest_Ir_site_A": 1.07, "Bader_charge_e": -0.03}, "Ir_atom_farthest_off_a_site": {"height_A": 0.16, "neighbours_A": {"Ir": [2.41, 2.55, 2.56, 2.56, 2.64, 2.66, 2.75, 2.88, 2.92], "Ar": [3.15]}, "next_atom_beyond_those_A": 3.6, "Voronoi_volume_A3": 15.1, "from_the_nearest_Ir_site_A": 1.58}, "Ar_to_that_A": 3.15, "host_atoms_well_off_their_sites": 4, "over_the_lowest_form_eV": {"r²SCAN": 1.95}}, {"form": "E", "Ar": {"height_A": 0.9, "neighbours_A": {"Ir": [2.32, 2.59, 2.64, 2.82, 2.83]}, "next_atom_beyond_those_A": 3.1, "Voronoi_volume_A3": 18.1, "from_the_nearest_Ir_site_A": 1.39, "Bader_charge_e": -0.04}, "Ir_atom_farthest_off_a_site": {"height_A": 0.17, "neighbours_A": {"Ir": [2.44, 2.55, 2.55, 2.61, 2.62, 2.63, 2.64, 2.69, 2.75, 2.94]}, "next_atom_beyond_those_A": 3.51, "Voronoi_volume_A3": 14.1, "from_the_nearest_Ir_site_A": 1.49}, "Ar_to_that_A": 4.59, "host_atoms_well_off_their_sites": 4, "over_the_lowest_form_eV": {"r²SCAN": 1.96}}, {"form": "F", "Ar": {"height_A": 0.7, "neighbours_A": {"Ir": [2.48, 2.74, 2.78, 2.86, 2.86, 2.88, 2.95, 3.12, 3.14, 3.16, 3.24]}, "next_atom_beyond_those_A": 3.4, "Voronoi_volume_A3": 18.1, "from_the_nearest_Ir_site_A": 0.42, "Bader_charge_e": -0.06}, "Ir_atom_farthest_off_a_site": {"height_A": 1.28, "neighbours_A": {"Ir": [2.4, 2.5, 2.57, 2.65, 2.69, 2.77, 2.96]}, "next_atom_beyond_those_A": 3.14, "Voronoi_volume_A3": 16.8, "from_the_nearest_Ir_site_A": 1.46}, "Ar_to_that_A": 3.14, "host_atoms_well_off_their_sites": 6, "over_the_lowest_form_eV": {"r²SCAN": 2.19}}], "main_hops": [{"hop": 1, "between_forms": ["E", "B"], "atoms_that_move_A": [["Ar", 2.03], ["Ir", 1.62], ["Ir", 1.38], ["Ir", 1.21]], "Ar_at_the_top": {"height_A": 1.0, "neighbours_A": {"Ir": [2.33, 2.49, 2.54, 2.69, 2.79, 2.98]}, "next_atom_beyond_those_A": 3.18, "Voronoi_volume_A3": 16.9, "Bader_charge_e": -0.06}, "top_over_its_two_ends_eV": {"r²SCAN": [0.13, 1.44]}, "top_over_the_lowest_form_eV": {"r²SCAN": 2.09}}, {"hop": 2, "between_forms": ["C", "B"], "atoms_that_move_A": [["Ir", 2.56], ["Ir", 2.46], ["Ar", 1.69], ["Ir", 1.66], ["Ir", 1.55]], "Ar_at_the_top": {"height_A": 1.67, "neighbours_A": {"Ir": [2.41, 2.44]}, "next_atom_beyond_those_A": 2.78, "Voronoi_volume_A3": 18.0, "Bader_charge_e": -0.06}, "top_over_its_two_ends_eV": {"r²SCAN": [1.49, 1.62]}, "top_over_the_lowest_form_eV": {"r²SCAN": 2.26}}, {"hop": 3, "between_forms": ["one that isn't listed", "C"], "atoms_that_move_A": [["Ir", 2.2], ["Ir", 1.45], ["Ir", 0.9], ["Ar", 0.84]], "Ar_at_the_top": {"height_A": 1.18, "neighbours_A": {"Ir": [2.34, 2.45]}, "next_atom_beyond_those_A": 2.78, "Voronoi_volume_A3": 19.2, "Bader_charge_e": -0.04}, "top_over_the_lowest_form_eV": {"r²SCAN": 2.52}}, {"hop": 4, "between_forms": ["D", "F"], "atoms_that_move_A": [["Ir", 1.42], ["Ir", 1.4]], "Ir_at_the_top": {"height_A": 1.41, "neighbours_A": {"Ir": [2.48, 2.52, 2.53, 2.53, 2.54, 2.6, 2.73]}, "next_atom_beyond_those_A": 3.04, "Voronoi_volume_A3": 15.7, "Bader_charge_e": -0.01}, "top_over_its_two_ends_eV": {"r²SCAN": [0.6, 0.37]}, "top_over_the_lowest_form_eV": {"r²SCAN": 2.56}}], "lowest_route_along_[001]": {"hops_in_a_repeat": 13, "repeat_A": {"[001]": 3.84, "[1-30]": 0.0}, "highest_hop": 2, "migration_barrier_eV": {"r²SCAN": 2.26, "PBEsol": 2.38, "RPBE": 2.14}}, "lowest_route_along_[1-30]": {"hops_in_a_repeat": 20, "repeat_A": {"[001]": 0.0, "[1-30]": 6.08}, "highest_hop": 4, "migration_barrier_eV": {"r²SCAN": 2.56, "PBEsol": 2.63, "RPBE": 2.36}}}], "result": {"in the perfect crystal": {"carried_in_r²SCAN_by": "Ar in place of Ir, with one Ir vacancy", "activation_energy_eV": {"r²SCAN": 3.17, "PBEsol": 3.46, "RPBE": 2.95}}, "along [001]": {"carried_in_r²SCAN_by": "Ar in place of Ir, with one Ir vacancy", "activation_energy_eV": {"r²SCAN": 3.16, "PBEsol": 3.27, "RPBE": 2.89}}, "along [1-30]": {"carried_in_r²SCAN_by": "Ar in place of Ir, with one Ir vacancy", "activation_energy_eV": {"r²SCAN": 2.78, "PBEsol": 3.03, "RPBE": 2.54}}, "segregation_energy_eV_negative_if_bound": {"r²SCAN": -2.88, "PBEsol": -2.81, "RPBE": -2.72}, "easiest_top_over_the_lowest_state_in_the_perfect_crystal_eV": {"r²SCAN": -0.1, "PBEsol": 0.22, "RPBE": -0.18}, "easiest_direction_less_the_perfect_crystal_eV": {"r²SCAN": -0.39, "PBEsol": -0.43, "RPBE": -0.41}, "agreement": "The methods agree on the sign. In r²SCAN, PBEsol and RPBE the activation energy is lower along the boundary. They span 0.04 eV, or 9% of the largest.", "with_the_segregation_energy_counted": {"about": "That difference plus the segregation energy is the change in the activation energy of the flux of Ar, while it's dilute and in equilibrium with the perfect crystal. A strongly bound one soon fills its sites, and then gains less.", "easiest_direction_less_the_perfect_crystal_eV": {"r²SCAN": -3.27, "PBEsol": -3.24, "RPBE": -3.13}, "agreement": "The methods agree on the sign. In r²SCAN, PBEsol and RPBE that flux has a lower activation energy along the boundary. They span 0.14 eV, or 4% of the largest."}, "log10_rates": {"about": "The common logarithm of (kT/h) exp(−E/kT), per second, with that activation energy as E. The prefactor is assumed, and entropies and correlation are left out, so it may be off by a few powers of ten.", "at_100_C": {"easiest direction": {"r²SCAN": -24.7, "PBEsol": -28.0, "RPBE": -21.4, "spread": 6.6}, "perfect crystal": {"r²SCAN": -29.9, "PBEsol": -33.8, "RPBE": -27.0, "spread": 6.8}}, "at_400_C": {"easiest direction": {"r²SCAN": -7.7, "PBEsol": -9.5, "RPBE": -5.9, "spread": 3.6}, "perfect crystal": {"r²SCAN": -10.6, "PBEsol": -12.8, "RPBE": -8.9, "spread": 3.9}}}}, "structures": {"of": "Ar in place of Ir, with one Ir vacancy, at the boundary, relaxed in r²SCAN", "cell_A": [[7.69, 6.0794, 0.0], [-7.69, 6.0794, 0.0], [0.0, 0.0, 27.5599]], "boundary_at_z_A": 13.78, "symbols": "Ir Ir Ir Ir Ir Ir Ir Ir Ir Ir Ir Ir Ir Ir Ir Ir Ir Ir Ir Ir Ir Ir Ir Ir Ir Ir Ir Ir Ir Ir Ir Ir Ir Ir Ir Ir Ir Ir Ir Ir Ir Ir Ir Ir Ir Ir Ir Ir Ir Ir Ir Ir Ir Ir Ir Ir Ir Ir Ir Ir Ir Ir Ir Ir Ir Ir Ir Ir Ir Ir Ir Ir Ir Ir Ir Ir Ir Ir Ir Ir Ir Ir Ir Ir Ir Ir Ir Ir Ir Ir Ir Ir Ir Ir Ir Ir Ir Ir Ir Ir Ir Ir Ir Ir Ir Ir Ir Ir Ir Ir Ir Ir Ir Ir Ir Ir Ir Ir Ir Ir Ir Ir Ir Ir Ir Ir Ir Ir Ir Ir Ir Ir Ir Ir Ir Ir Ir Ir Ir Ir Ir Ir Ir Ir Ir Ir Ir Ir Ir Ir Ir Ir Ir Ir Ir Ir Ir Ir Ir Ir Ir Ir Ir Ir Ir Ir Ir Ir Ir Ir Ir Ir Ir Ir Ar", "lowest_form_A": [[-0.96, 8.61, 0.59], [-2.88, 6.67, 1.09], [-0.96, 10.94, 1.81], [-0.96, 7.9, 25.75], [-2.88, 9.71, 26.47], [-0.96, 11.64, 26.97], [2.88, 2.53, 0.59], [0.96, 0.59, 1.09], [2.88, 4.87, 1.81], [2.88, 1.83, 25.75], [0.96, 3.63, 26.47], [2.88, 5.57, 26.97], [2.88, 8.61, 0.59], [0.96, 6.67, 1.09], [2.88, 10.94, 1.81], [2.88, 7.9, 25.75], [0.96, 9.71, 26.47], [2.88, 11.64, 26.97], [6.73, 8.61, 0.59], [4.81, 6.67, 1.09], [6.73, 10.94, 1.81], [6.73, 7.9, 25.75], [4.81, 9.71, 26.47], [6.73, 11.64, 26.97], [-2.88, 9.09, 2.31], [-0.96, 7.29, 2.91], [-2.89, 11.52, 3.54], [-0.97, 9.7, 4.19], [-2.89, 7.88, 4.75], [-0.97, 12.12, 5.37], [-2.9, 10.3, 5.98], [-0.97, 8.46, 6.6], [-2.89, 6.67, 7.17], [-0.98, 10.9, 7.79], [-2.9, 9.08, 8.45], [-0.98, 7.26, 9.06], [-2.89, 11.48, 9.62], [-0.98, 9.69, 10.23], [-2.92, 7.82, 10.83], [-0.98, 6.06, 11.48], [-0.91, 7.89, 13.74], [-3.01, 6.46, 13.18], [-2.86, 7.37, 15.54], [-0.94, 11.73, 14.89], [-0.96, 9.24, 16.08], [-2.86, 10.98, 16.7], [-0.95, 6.77, 17.31], [-2.87, 8.58, 17.93], [-0.95, 10.37, 18.54], [-2.87, 6.13, 19.13], [-0.95, 7.94, 19.75], [-2.88, 9.77, 20.38], [-0.95, 11.58, 20.97], [-2.88, 7.33, 21.58], [-0.95, 9.14, 22.2], [-2.88, 10.97, 22.8], [-0.96, 6.7, 23.37], [-2.88, 8.5, 24.02], [-0.96, 10.35, 24.65], [-2.88, 12.14, 25.24], [0.96, 3.01, 2.32], [2.88, 1.21, 2.91], [0.96, 5.44, 3.54], [2.87, 3.62, 4.18], [0.96, 1.8, 4.76], [2.87, 6.05, 5.36], [0.95, 4.23, 5.98], [2.88, 2.39, 6.6], [0.96, 0.58, 7.18], [2.87, 4.81, 7.81], [0.94, 3.0, 8.4], [2.87, 1.17, 9.01], [0.95, 5.44, 9.6], [2.9, 3.6, 10.25], [0.94, 1.74, 10.83], [2.83, -0.09, 11.42], [1.0, 4.16, 11.92], [2.75, 2.26, 12.65], [0.93, 0.43, 13.19], [1.01, 3.61, 14.36], [2.91, 5.6, 14.92], [0.98, 1.27, 15.58], [2.92, 3.12, 16.09], [0.98, 4.91, 16.7], [2.91, 0.69, 17.3], [0.98, 2.5, 17.96], [2.9, 4.3, 18.52], [0.97, 0.04, 19.16], [2.9, 1.86, 19.75], [0.97, 3.7, 20.38], [2.89, 5.49, 20.95], [0.98, 1.25, 21.58], [2.89, 3.06, 22.2], [0.97, 4.89, 22.8], [2.89, 0.62, 23.37], [0.96, 2.43, 24.02], [2.89, 4.27, 24.65], [0.96, 6.07, 25.24], [0.96, 9.09, 2.32], [2.88, 7.29, 2.91], [0.96, 11.51, 3.54], [2.88, 9.7, 4.19], [0.95, 7.88, 4.76], [2.88, 12.13, 5.35], [0.95, 10.31, 5.97], [2.86, 8.47, 6.61], [0.95, 6.66, 7.18], [2.87, 10.9, 7.79], [0.94, 9.07, 8.41], [2.86, 7.24, 9.03], [0.92, 11.5, 9.57], [2.85, 9.68, 10.22], [0.92, 7.85, 10.9], [2.91, 6.05, 11.43], [0.9, 10.26, 11.94], [2.84, 8.49, 12.68], [1.08, 6.41, 13.18], [0.98, 9.76, 14.37], [2.9, 11.61, 14.91], [0.98, 7.38, 15.53], [2.9, 9.2, 16.1], [0.97, 11.0, 16.72], [2.89, 6.76, 17.32], [0.97, 8.57, 17.96], [2.9, 10.39, 18.54], [0.97, 6.13, 19.14], [2.88, 7.94, 19.74], [0.97, 9.78, 20.38], [2.9, 11.57, 20.95], [0.97, 7.33, 21.58], [2.89, 9.14, 22.2], [0.97, 10.97, 22.8], [2.89, 6.7, 23.37], [0.97, 8.5, 24.02], [2.89, 10.35, 24.65], [0.96, 12.14, 25.24], [4.81, 9.09, 2.32], [6.73, 7.29, 2.92], [4.8, 11.51, 3.54], [6.72, 9.7, 4.19], [4.8, 7.88, 4.78], [6.72, 12.13, 5.36], [4.8, 10.31, 5.97], [6.73, 8.46, 6.61], [4.78, 6.66, 7.2], [6.72, 10.9, 7.8], [4.79, 9.09, 8.41], [6.72, 7.24, 9.03], [4.8, 11.51, 9.59], [6.72, 9.69, 10.23], [4.79, 7.82, 10.85], [6.7, 6.04, 11.44], [4.78, 10.24, 11.93], [6.74, 8.51, 12.68], [4.8, 6.65, 13.17], [4.81, 9.67, 14.36], [6.74, 11.57, 14.86], [4.82, 7.33, 15.6], [6.75, 9.19, 16.09], [4.82, 10.98, 16.7], [6.75, 6.74, 17.33], [4.82, 8.59, 17.95], [6.74, 10.38, 18.53], [4.83, 6.13, 19.15], [6.75, 7.95, 19.75], [4.82, 9.78, 20.38], [6.74, 11.57, 20.95], [4.81, 7.33, 21.57], [6.74, 9.14, 22.2], [4.81, 10.97, 22.8], [6.74, 6.7, 23.37], [4.81, 8.51, 24.02], [6.73, 10.35, 24.64], [4.81, 12.14, 25.24], [-2.78, 9.89, 13.2]], "top_of_the_easiest_route_A": [[-0.96, 8.61, 0.59], [-2.88, 6.67, 1.09], [-0.96, 10.94, 1.81], [-0.96, 7.9, 25.75], [-2.88, 9.71, 26.47], [-0.96, 11.64, 26.97], [2.88, 2.53, 0.59], [0.96, 0.59, 1.09], [2.88, 4.87, 1.81], [2.88, 1.83, 25.75], [0.96, 3.63, 26.47], [2.88, 5.57, 26.97], [2.88, 8.61, 0.59], [0.96, 6.67, 1.09], [2.88, 10.94, 1.81], [2.88, 7.9, 25.75], [0.96, 9.71, 26.47], [2.88, 11.64, 26.97], [6.73, 8.61, 0.59], [4.81, 6.67, 1.09], [6.73, 10.94, 1.81], [6.73, 7.9, 25.75], [4.81, 9.71, 26.47], [6.73, 11.64, 26.97], [-2.88, 9.09, 2.32], [-0.96, 7.29, 2.91], [-2.88, 11.52, 3.54], [-0.96, 9.7, 4.19], [-2.88, 7.88, 4.76], [-0.96, 12.13, 5.36], [-2.88, 10.31, 5.97], [-0.96, 8.46, 6.6], [-2.88, 6.66, 7.18], [-0.96, 10.91, 7.78], [-2.87, 9.08, 8.43], [-0.96, 7.26, 9.06], [-2.86, 11.51, 9.59], [-0.98, 9.73, 10.26], [-2.88, 7.84, 10.88], [-0.95, 5.98, 11.42], [-2.97, 10.34, 11.98], [-2.93, 6.46, 13.19], [-3.02, 9.71, 14.43], [-1.02, 11.58, 14.83], [-2.91, 7.31, 15.57], [-0.98, 9.2, 16.11], [-2.92, 11.0, 16.7], [-0.96, 6.76, 17.3], [-2.89, 8.56, 17.95], [-0.98, 10.38, 18.55], [-2.88, 6.12, 19.14], [-0.96, 7.93, 19.75], [-2.89, 9.77, 20.39], [-0.97, 11.57, 20.96], [-2.89, 7.32, 21.58], [-0.97, 9.13, 22.2], [-2.89, 10.96, 22.81], [-0.96, 6.69, 23.37], [-2.88, 8.5, 24.02], [-0.96, 10.35, 24.64], [-2.88, 12.14, 25.25], [0.96, 3.01, 2.32], [2.89, 1.21, 2.92], [0.96, 5.44, 3.54], [2.88, 3.62, 4.18], [0.96, 1.8, 4.76], [2.88, 6.05, 5.35], [0.96, 4.23, 5.98], [2.89, 2.39, 6.6], [0.98, 0.59, 7.18], [2.89, 4.82, 7.79], [0.96, 3.0, 8.41], [2.89, 1.17, 9.01], [0.96, 5.44, 9.59], [2.89, 3.6, 10.22], [0.96, 1.75, 10.86], [2.89, -0.02, 11.44], [0.94, 4.16, 11.94], [2.92, 2.36, 12.72], [0.97, 0.47, 13.19], [0.98, 3.62, 14.38], [0.95, 1.24, 15.59], [2.84, 3.07, 16.14], [0.99, 4.9, 16.69], [2.87, 0.66, 17.34], [0.95, 2.48, 17.97], [2.88, 4.3, 18.52], [0.95, 0.04, 19.16], [2.88, 1.85, 19.76], [0.96, 3.69, 20.39], [2.88, 5.48, 20.95], [0.96, 1.24, 21.59], [2.88, 3.06, 22.2], [0.96, 4.88, 22.8], [2.88, 0.61, 23.37], [0.96, 2.42, 24.02], [2.88, 4.27, 24.65], [0.96, 6.06, 25.25], [0.96, 9.09, 2.31], [2.88, 7.29, 2.91], [0.96, 11.52, 3.54], [2.88, 9.7, 4.18], [0.96, 7.89, 4.76], [2.89, 12.13, 5.36], [0.96, 10.31, 5.98], [2.88, 8.48, 6.58], [0.96, 6.67, 7.17], [2.88, 10.91, 7.82], [0.95, 9.08, 8.43], [2.89, 7.26, 9.0], [0.94, 11.52, 9.59], [2.89, 9.68, 10.23], [0.98, 7.84, 10.82], [2.88, 6.06, 11.36], [1.06, 10.31, 11.95], [2.86, 8.44, 12.71], [1.32, 6.25, 13.39], [1.04, 9.77, 14.38], [2.88, 11.6, 14.93], [0.96, 7.34, 15.58], [2.9, 9.16, 16.11], [0.94, 10.98, 16.72], [2.88, 6.74, 17.29], [0.95, 8.57, 17.97], [2.88, 10.38, 18.53], [0.96, 6.12, 19.13], [2.88, 7.94, 19.77], [0.94, 9.78, 20.38], [2.88, 11.56, 20.96], [0.96, 7.32, 21.58], [2.88, 9.13, 22.19], [0.96, 10.96, 22.8], [2.88, 6.7, 23.37], [0.96, 8.5, 24.02], [2.88, 10.34, 24.64], [0.96, 12.14, 25.24], [4.81, 9.09, 2.32], [6.73, 7.29, 2.92], [4.81, 11.52, 3.54], [6.73, 9.7, 4.19], [4.8, 7.89, 4.76], [6.73, 12.13, 5.36], [4.8, 10.3, 5.99], [6.73, 8.46, 6.6], [4.8, 6.68, 7.18], [6.73, 10.9, 7.8], [4.8, 9.08, 8.41], [6.73, 7.25, 9.04], [4.82, 11.52, 9.6], [6.74, 9.67, 10.23], [4.82, 7.83, 10.86], [6.71, 6.03, 11.52], [4.8, 10.24, 11.94], [6.73, 8.5, 12.72], [4.0, 6.09, 13.66], [4.82, 9.7, 14.36], [6.76, 11.58, 14.89], [4.83, 7.38, 15.55], [6.75, 9.18, 16.09], [4.82, 10.97, 16.71], [6.72, 6.76, 17.31], [4.81, 8.55, 17.95], [6.74, 10.37, 18.54], [4.79, 6.12, 19.14], [6.72, 7.93, 19.76], [4.81, 9.78, 20.37], [6.73, 11.57, 20.95], [4.8, 7.32, 21.59], [6.73, 9.13, 22.2], [4.8, 10.96, 22.8], [6.73, 6.69, 23.37], [4.81, 8.5, 24.02], [6.73, 10.35, 24.64], [4.81, 12.14, 25.24], [-0.84, 8.42, 13.18]]}, "notes_on_the_results": {"doubts": ["For Ar as an interstitial, or on a site beside an interstitial Ir atom, at the boundary: in this narrow cell it can travel through its periodic image, by a closed row of displaced atoms or by leaving a part of itself behind, which is no lone defect's route. Such forms, and the hops whose proposed paths do so, were set aside. ", "For Ar as an interstitial, or on a site beside an interstitial Ir atom, at the boundary: its highest hop along [001] moves 5 atoms at once, by 9.9 Å in all, in a cell only 9.8 Å wide, so its barrier may depend on that width."]}, "run_times": ["search for forms and paths on the learned potential PET-MAD, 33 runs (107 to 177 atoms): 2 to 3,296 s each on 8 vCPUs (AMD EPYC, AMD EPYC 9755, Intel Xeon).", "search for forms and paths on the learned potential PET-MAD, 4 runs (175 to 177 atoms): 79 to 9,316 s each on 16 vCPUs (AMD EPYC, AMD EPYC 9755).", "force constants on the learned potential PET-MAD, from which DFT's optimiser starts, 26 runs (175 to 177 atoms): 57 to 310 s each on 8 vCPUs (AMD EPYC, AMD EPYC 9755, Intel Xeon).", "r²SCAN relaxations of forms, paths and saddles in the DFT code, 36 runs (175 to 177 atoms): 19 to 173 s each on one H100.", "r²SCAN single point, with a search for lower electronic states, in the DFT code, 31 runs (107 to 177 atoms): 42 to 86 s each on one H100.", "PBEsol stresses of the perfect crystal, for its lattice, in the DFT code (1 atoms): 5 s on 16 vCPUs (AMD EPYC).", "PBEsol single point, with a search for lower electronic states, in the DFT code, 10 runs (175 to 177 atoms): 27 to 39 s each on one H100.", "RPBE stresses of the perfect crystal, for its lattice, in the DFT code (1 atoms): 5 s on 16 vCPUs (AMD EPYC).", "RPBE single point, with a search for lower electronic states, in the DFT code, 10 runs (175 to 177 atoms): 28 to 35 s each on one H100.", "r²SCAN single point, with a search for lower electronic states, in the DFT code, 2 runs (108 to 176 atoms): 49 to 62 s each on one H200.", "PBEsol single point, with a search for lower electronic states, in the DFT code (176 atoms): 26 s on one H200.", "RPBE single point, with a search for lower electronic states, in the DFT code (176 atoms): 26 s on one H200.", "r²SCAN relaxations of forms, paths and saddles in the DFT code, 4 runs (107 to 108 atoms): 399 to 800 s each on 8 vCPUs (AMD EPYC 9755).", "PBEsol single point, with a search for lower electronic states, in the DFT code, 4 runs (107 to 108 atoms): 218 to 260 s each on 8 vCPUs (AMD EPYC, AMD EPYC 9755).", "RPBE single point, with a search for lower electronic states, in the DFT code, 4 runs (107 to 108 atoms): 229 to 279 s each on 8 vCPUs (AMD EPYC, AMD EPYC 9755)."]}